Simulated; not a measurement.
{"formula": "RuS", "space_group": "P4/nmm", "property": "Mössbauer parameters", "of": {"nucleus": "99Ru"}, "method": {"name": "r²SCAN+rVV10", "program": "dft", "known_error": "In our tests its isomer shifts missed 11 measured ones by 0.06 mm/s on average, of a range of 1.9."}, "notes": ["The parameters are for atoms at rest. Velocities are for the γ ray of 89.4 keV. The coupling is eQVzz, for the excited level's tabulated quadrupole moment Q of +231 mb (Stone, IAEA, INDC(NDS)-0833, 2021).", "The isomer shift is against Ru metal, from the density at the nucleus by a straight line that is fitted to the measured shifts of 11 sites. Four of those are complex ions, which we calculated in salts of our own choice. We haven't compared this nucleus's calculated couplings with measured ones."], "structure": {"origin_choice": 2, "cell": {"a": 3.868, "c": 4.793}, "sites": [["Ru", "2a", 0.75, 0.25, 0], ["S", "2c", 0.25, 0.25, 0.2554]], "relaxed_in": "r²SCAN+rVV10", "starting_structure": "a calculated one from the Alexandria database"}, "values": {"sites": {"Ru": {"isomer_shift_mm_per_s": -0.5, "quadrupole_coupling_mm_per_s": 0.23, "Vzz_1e21_V_per_m2": 3.03, "asymmetry": 0, "Vzz_axis": "along c"}}}, "ground_state": {"method": "r²SCAN+rVV10", "program": "dft", "energy_above_hull_meV_per_atom": 147, "magnetic_order": "none"}, "notes_on_the_results": {"notes": ["By Löwdin's projections, Ru's d orbitals hold 7.39 electrons, and dxy + dx²−y² − (dxz + dyz)/2 − dz² is −0.29, with z along the axis of Vzz. These counts move charge from anions to cations, so they compare only between sites with like neighbours, and to about 0.03 electron. A positive imbalance makes Vzz more positive, but uneven p orbitals, which aren't counted, often outweigh it."]}, "run_times": {"this_property": ["r²SCAN+rVV10 single point with electric field gradients, 2 runs (4 atoms): 6 s (5,400 k-points) and 12 s (14,112 k-points) on 16 vCPUs (AMD EPYC).", "r²SCAN+rVV10 single point (4 atoms, 2,880 k-points): 17 s on 4 vCPUs (AMD EPYC).", "Together these used 5.9 vCPU-minutes."]}}